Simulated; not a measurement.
{"material": "amorphous Nb₇₈La₈Ta₈Si₆ oxide", "nominal_atomic_percent": {"La": 2.36, "Nb": 23.01, "O": 70.5, "Si": 1.77, "Ta": 2.36}, "how_its_cells_were_made": "The learned potential PET-MAD-S 1.6 cooled 6 melts of about 101 atoms (starting temperature 3300 to 3700 K) at 73 to 81 K/ps, with its pressure corrected to DFT's, to 45% of their starting temperature, and then to 300 K in a few ps. VASP, in r²SCAN+rVV10 without spin, then relaxed each glass's atoms and volume at 0 K. Springs kept the hot anions from pairing. So fast a quench leaves more disorder than a real glass has, and the composition may really crystallise or unmix.", "cell": "Number 4 of 6. One cell's values scatter about the glass's.", "atoms_in_the_cell": {"La": 3, "Nb": 23, "O": 71, "Si": 2, "Ta": 2}, "structure": {"method": "A learned potential's quench, last relaxed in r²SCAN+rVV10 by our DFT code.", "cubic_cell_side_angstrom": 11.527, "positions_angstrom": {"La": [[3.63, 5.4, 2.48], [7.64, 10.83, 6.97], [5.23, 11.06, 11.28]], "Nb": [[10.26, 8.89, 9.17], [5.45, 4.94, 11.19], [6.35, 2.25, 1.76], [8.81, 4.71, 0.77], [5.53, 5.09, 5.65], [0.85, 6.87, 7.88], [2.61, 4.73, 9.98], [6.46, 7.79, 1.9], [2.32, 1.14, 9.47], [0.3, 0.25, 2.44], [9.71, 0.79, 4.6], [4.68, 1.84, 6.77], [10.86, 3.61, 3.51], [11.32, 3.17, 6.95], [3.9, 1.43, 3.23], [1.62, 5.09, 5.17], [10.52, 4.9, 9.67], [7.5, 1.56, 9.74], [1.43, 0.75, 5.49], [8.04, 10.56, 2.56], [4.4, 8.42, 6.08], [9.71, 7.9, 0.59], [10.4, 1.04, 9.84]], "O": [[9.65, 0.34, 6.32], [11.06, 4.49, 5.26], [5.22, 7.13, 2.98], [0.68, 1.36, 10.38], [0.93, 1.37, 7.24], [1.73, 3.66, 6.3], [4.11, 1.23, 8.38], [4.47, 9.67, 9.5], [11.45, 11.32, 4.42], [1.19, 4.67, 3.38], [3.3, 4.65, 0.15], [9.0, 1.18, 11.04], [9.01, 1.08, 8.54], [5.4, 3.87, 1.33], [11.49, 2.1, 5.12], [0.47, 10.87, 0.91], [5.46, 9.82, 6.34], [3.35, 1.33, 5.47], [10.01, 4.77, 2.35], [8.91, 4.88, 8.62], [5.81, 4.72, 3.98], [10.67, 10.75, 9.6], [9.79, 3.68, 11.07], [9.84, 11.44, 2.65], [9.9, 6.07, 11.23], [1.88, 0.94, 3.44], [3.41, 8.52, 4.46], [6.3, 1.17, 6.43], [8.05, 11.28, 4.4], [3.37, 3.15, 3.29], [0.72, 8.68, 8.4], [5.8, 9.19, 0.95], [3.43, 5.55, 5.02], [9.39, 3.16, 6.76], [10.69, 6.87, 8.89], [2.12, 7.25, 1.54], [7.29, 8.97, 3.25], [7.98, 3.18, 1.65], [2.12, 10.94, 8.63], [2.33, 6.4, 8.92], [0.76, 4.91, 10.44], [9.31, 2.58, 4.0], [11.33, 8.38, 11.11], [3.2, 0.65, 10.9], [5.81, 1.93, 3.52], [9.26, 9.2, 7.71], [6.33, 1.89, 11.21], [10.99, 8.1, 1.96], [8.76, 9.47, 1.17], [2.1, 10.5, 5.36], [5.56, 6.97, 6.13], [7.17, 2.97, 8.47], [8.91, 8.47, 10.37], [4.58, 4.99, 9.53], [10.89, 2.89, 8.85], [2.46, 3.1, 9.17], [3.99, 10.92, 3.49], [6.71, 11.51, 9.29], [6.98, 0.25, 1.65], [7.3, 4.75, 11.06], [0.09, 4.94, 7.83], [3.17, 8.32, 7.48], [4.67, 3.7, 6.66], [8.13, 6.7, 1.37], [5.4, 6.56, 0.43], [1.06, 6.75, 6.03], [1.69, 9.77, 2.76], [4.47, 1.29, 1.48], [7.22, 4.69, 6.48], [11.4, 2.12, 2.31], [2.26, 9.08, 11.0]], "Si": [[8.16, 3.92, 7.54], [2.8, 9.94, 3.94]], "Ta": [[1.15, 8.69, 1.09], [2.75, 9.28, 9.19]]}}, "density": {"method": "The volume that VASP's r²SCAN+rVV10 gave after the learned potential's quench.", "known_error": "It was 4% from the measured density (root mean square) in 45 oxide glasses and dense films.", "g_per_cm3": 4.45}, "thermal_conductivity": {"method": "Calculated by the harmonic theory of Allen and Feldman, in r²SCAN+rVV10 without spin, by our plane-wave PAW DFT code. That relaxed the cell's atoms again at its volume, to 0.003 eV/Å, and found its force constants by perturbation theory, at 500 eV and Γ. They were interpolated to 4×4×4 wavevectors, with the long-ranged forces of the Born charges. A mode's diffusivity sums its couplings to the others by the heat flux, and we gave that sum's delta function a Gaussian's standard deviation of 1.1 meV, which is four spacings of the lower half of the modes. The modes have Bose–Einstein statistics, and the structure is frozen at every temperature. Anharmonicity, the long free paths of sound waves, any electrons' heat and a film's interfaces are left out.", "known_error": "It usually reads low, and it failed its check on films. For about 55 bulk oxide glasses at room temperature, it gave a median 0.8 of the measured value, and 0.65 to 1.1 for eight in ten. About a quarter of those were measured as diffusivities, which we multiplied by our own heat capacities. For 19 oxide and nitride films the median was 0.8 too, but that range was 0.5 to 1.6, and it predicted the changes between one laboratory's films no better than assuming none. In–Zn and In–Ga–Zn oxides read 0.45 to 0.75, and no oxide of Hf or Zr could be checked. Other temperatures are nearly unchecked, and the cold values can be much lower still, as Si₃N₄'s was at 100 K.", "cautions": ["Some of these results are doubtful; see the notes after them."], "at_300_k_w_per_m_k": 0.64, "along_x_y_and_z_at_300_k_w_per_m_k": [0.644, 0.707, 0.568], "by_temperature_w_per_m_k": {"100 K": 0.346, "150 K": 0.458, "200 K": 0.537, "250 K": 0.596, "300 K": 0.64, "400 K": 0.699, "500 K": 0.734, "600 K": 0.756}, "notes_on_the_results": {"cautions": ["In this cell, some interpolated modes away from Γ are imaginary, and are left out."]}}, "dielectric_response": {"method": "Perturbation theory in r²SCAN+rVV10 by our DFT code, on a shifted 2×2×2 mesh, with the ions' part from the harmonic modes at Γ. One soft mode can dominate that part in a cell.", "known_error": "These weren't themselves checked against measurements. In 356 oxide cells both constants were a median 2% above those of a method in VASP, whose static constant erred by about 25% against measured oxides. That one was 1.6 to 1.8 times too high for five of nine films with much La or Zr, and only 0.4 to 0.6 of the four highest measured constants, those of Nb₂O₅, SrTa₂O₆, LaLuO₃ and a bismuth borate.", "electronic_dielectric_constant": 4.04, "static_dielectric_constant": 17.0, "mean_born_charges_e": {"La": 4.81, "Nb": 5.64, "O": -2.31, "Si": 4.09, "Ta": 5.65}}, "run_times": ["r²SCAN+rVV10 relaxation, perturbation theory with a field and Allen–Feldman sums in our DFT code (101 atoms): 652 s on 16 vCPUs (AMD EPYC)."]}